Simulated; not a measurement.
{"formula": "BaYAgS3", "space_group": "Cmcm", "property": "Bader charges", "method": {"name": "r²SCAN, with Bader's analysis of the density", "program": "our DFT code", "known_error": "In our tests on over 100 crystals, our DFT code's and VASP's mean charges of an element differed by 0.01 e in the median, and by about 0.3 e at most, in perchlorates, where our DFT code's match a calculation with all the electrons."}, "notes": ["Sites are numbered by element in the order of the structure's list, and are given only where an element's atoms differ by 0.05 e or more.", "A Bader charge is not an oxidation state: in a salt it's usually smaller, and in an alloy it also counts how the atoms share the space.", "Our own script averages the atoms' charges, and gives any maximum of the density on a bond between two like atoms of a non-metal or metalloid to those atoms.", "The remaining notes are on the crystal's structure and ground state.", "r²SCAN puts Cu's and Ag's filled d levels too high, so such a compound's gap is typically 0.6 to 1.1 eV too narrow, and can close."], "values": {"mean_charges_e": {"Ag": 0.22, "Ba": 1.51, "Y": 2.03, "S": -1.25}, "charges_of_unlike_sites_e": {"S1": -1.21, "S2": -1.27}, "mean_basin_volumes_Å3": {"Ag": 19.0, "Ba": 26.4, "Y": 14.6, "S": 28.9}}, "structure": {"cell": {"a": 4.131, "b": 13.728, "c": 10.35}, "sites": [["Ag", "4c", 0, 0.4682, 0.25], ["Ba", "4c", 0, 0.7462, 0.25], ["Y", "4a", 0, 0, 0], ["S", "4c", 0, 0.076, 0.25], ["S", "8f", 0, 0.3666, 0.05]], "relaxed_in": "r²SCAN", "starting_structure": "a calculated one from the Alexandria database"}, "ground_state": {"method": "r²SCAN", "program": "our DFT code", "energy_above_hull_meV_per_atom": 0, "magnetic_order": "none"}, "run_times": {"this_property": ["Our DFT code, r²SCAN single point with Bader charges (12 atoms, 144 k-points): 19 s on 4 vCPUs (AMD EPYC)."]}}